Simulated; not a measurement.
{"material": "amorphous SiO₂/largely crystalline HfO₂ with an oxide layer of 50% Al and 50% In", "family": "dipole layers between amorphous silica and largely crystalline hafnia", "design": {"dopant": "Al", "codopant": "In", "share": 50}, "added_cations_1e14_per_cm2": {"Al": 3.63, "In": 3.63}, "method": "Learned potentials made this structure. NEP89 quenched the two films, and PET-MAD relaxed them, and then, with every mass set to 25 u, melted the middle of the stack at 5000 K, held it at 3200 K for 4.5 ps, cooled it to 1400 K in 9 ps and then to 100 K, and relaxed it. r²SCAN at 500 eV (PAW, Γ point, dipole correction) then relaxed it for up to 12 steps, towards 0.12 eV/Å. Atoms tagged 0 stayed where the potentials put them, and those tagged 2 moved as one body. The undoped stacks' and crystalline oxides' values were calculated beforehand in the DFT code, with the same PAW files. A threshold shift is the vacuum step of a blank, which is the same stack with a layer of HfO₂, less this stack's.", "check_against_measurements": "This method missed its check: for six elements, differences between mean shifts were 0.32 V off, where 0.25 was allowed and predicting no change gives 0.44. That supports a large change's direction, and not its size. The other quantities are unchecked. Measured with Al alone, in other stacks: +40 mV for each 10¹⁴/cm² (Suarez-Segovia et al., IEEE Electron Device Letters), and +0.12 V for 0.56 nm of its oxide (Zheng et al., IEEE Transactions on Electron Devices, 2022). No measured shift was compared for In.", "limits": "There is no silicon channel, gate metal or fixed charge, and the layer was put at the interface by hand. The potentials have no explicit long-range electrostatics. PET-MAD's energies favour large dipoles more than r²SCAN's do, so it probably exaggerates differences between layers. The slab's free faces can set its gap. The melt's height is fixed by an assumed volume for each oxide, which the added thickness mostly repeats.", "note": "This is one small glass. Its step scatters from glass to glass by 0.6 to 1.2 V, depending on the layer, so only the mean of many is a prediction. A state's shares are as the DFT code divides it among the atoms, and another division would give other shares.", "zero_of_the_shifts": "The blank only adds HfO₂ to HfO₂, which should shift nothing, yet its vacuum step lies 0.26 ± 0.05 V from that of the stack with no layer, for an unknown cause. So the zero of these shifts is unsure by about that much, and those from the blank were mostly more negative than the measured ones.", "threshold_shift_of_all_cells_V": {"mean": 0.037, "standard_error": 0.075, "cells": 128, "mean_from_the_stack_with_no_layer": 0.302}, "r2SCAN": {"vacuum_step_hafnia_less_silica_eV": -1.66, "slab_gap_eV": 3.469, "highest_filled_state_shares": {"Si": 0.0, "O": 0.95, "Hf": 0.01, "In": 0.04, "Al": 0.0}, "lowest_empty_state_shares": {"Si": 0.0, "O": 0.55, "Hf": 0.14, "In": 0.29, "Al": 0.01}, "threshold_shift_V": 0.256, "largest_force_left_eV_per_angstrom": 0.077, "dopants": {"Al": {"effective_coordination_number": 3.99, "oxygen_bond_angstrom": 1.793, "share_of_its_oxygens_on_Si": 0.38, "share_of_its_oxygens_on_Hf": 0.54}, "In": {"effective_coordination_number": 4.81, "oxygen_bond_angstrom": 2.136, "share_of_its_oxygens_on_Si": 0.0, "share_of_its_oxygens_on_Hf": 0.89}}, "Si_O_Si_bridges": 43, "oxygens_on_one_Si": 10, "O_O_bonds": 0}, "structure_from_the_learned_potentials": {"cell_angstrom": [10.5, 10.5, 29.0], "elements": "Si O Si O O Si Si O Si O O O O Si O Si O O O O Si O Si O O Si Si Si O O O O Si O O Si O O O Si O O O Si O Si O O O O O O O Si Si O O O O O O O Si Si Si O Si O O Si O O O Hf O O O Hf Hf O Hf O O O O O O O O O O Hf O O O Hf O O O Hf O O O O O Hf O O O Hf O Hf O Hf Hf O Hf O O O O O Hf Hf O Hf Hf O O O Hf O Hf Hf O O Hf O O O Hf O Hf Hf O O In Al O O O Al O In Al O O Al O In O O O In", "tags": "00001100011011111111101000011110101011010100110101001100111000000000110012211121221212212221111111212211222122122122121112221111221221122122211111111111111111111111", "positions_angstrom": [[4.75, 7.036, 8.817], [2.42, 5.132, 6.072], [0.911, 1.338, 6.336], [9.968, 1.146, 5.567], [8.216, 0.597, 12.142], [7.376, 5.711, 9.532], [4.015, 5.354, 6.449], [6.361, 6.863, 9.027], [9.177, 10.267, 6.0], [9.998, 7.538, 9.55], [6.53, 9.309, 11.267], [8.077, 5.046, 8.17], [9.41, 7.385, 16.186], [4.09, 0.888, 11.21], [6.533, 4.6, 10.383], [9.559, 7.336, 11.08], [3.232, 4.424, 10.269], [8.057, 8.313, 13.823], [4.476, 0.971, 9.615], [1.806, 8.721, 10.046], [1.866, 4.789, 9.487], [4.184, 5.686, 8.058], [3.033, 8.397, 11.107], [8.884, 2.545, 8.282], [4.571, 6.675, 5.661], [6.017, 2.934, 6.424], [1.333, 4.062, 6.665], [6.824, 0.394, 11.358], [0.008, 6.34, 12.002], [4.586, 1.001, 15.42], [3.493, 9.915, 11.512], [9.097, 10.41, 7.64], [3.33, 3.759, 11.729], [2.568, 8.235, 5.68], [1.232, 2.222, 14.973], [8.727, 3.839, 7.309], [9.593, 8.874, 11.635], [7.054, 1.069, 9.888], [7.56, 3.459, 6.22], [8.301, 7.224, 14.973], [10.188, 4.301, 6.672], [10.253, 3.712, 12.949], [1.618, 2.688, 5.83], [0.97, 7.788, 9.033], [1.737, 6.342, 9.112], [9.652, 0.028, 11.574], [4.386, 8.223, 7.757], [0.224, 0.706, 12.561], [6.209, 0.022, 7.676], [9.839, 0.603, 10.048], [0.701, 8.116, 7.498], [10.209, 9.089, 5.48], [0.663, 4.326, 10.504], [0.536, 4.798, 12.054], [6.171, 10.5, 6.046], [0.667, 1.459, 7.936], [8.228, 6.448, 10.754], [3.097, 2.138, 11.676], [4.146, 7.527, 10.247], [5.818, 1.536, 5.585], [7.659, 10.104, 5.47], [1.819, 3.884, 8.187], [4.148, 8.184, 6.134], [5.887, 1.155, 8.786], [1.2, 8.951, 6.194], [4.926, 4.071, 6.032], [9.696, 1.158, 8.526], [5.078, 9.391, 5.545], [6.118, 6.212, 12.5], [6.206, 4.689, 11.991], [1.77, 10.483, 6.206], [5.759, 2.565, 7.995], [4.228, 4.096, 19.306], [4.324, 2.462, 23.105], [0.324, 9.466, 21.517], [6.698, 4.326, 19.918], [6.414, 5.851, 17.824], [7.7, 7.749, 17.817], [6.99, 7.712, 22.003], [3.876, 6.092, 17.65], [4.327, 5.96, 23.104], [3.181, 0.712, 23.527], [1.222, 5.991, 17.691], [5.623, 7.71, 23.475], [8.79, 5.865, 14.268], [0.326, 5.964, 21.517], [5.574, 9.464, 21.519], [7.022, 2.396, 17.991], [0.371, 4.212, 23.472], [8.1, 2.462, 21.714], [8.102, 5.962, 21.712], [2.721, 4.4, 18.032], [6.604, 7.755, 19.62], [1.34, 6.246, 14.862], [2.175, 4.69, 12.617], [5.258, 5.998, 19.46], [9.276, 2.238, 14.846], [1.524, 0.73, 19.88], [8.43, 4.212, 23.525], [0.077, 5.761, 19.468], [5.572, 2.463, 21.518], [3.182, 7.713, 23.526], [4.753, 4.042, 12.356], [1.163, 7.65, 19.822], [0.321, 2.461, 21.514], [9.576, 2.461, 23.102], [3.18, 4.213, 23.53], [3.915, 7.629, 19.769], [5.622, 4.211, 23.474], [9.579, 9.461, 23.105], [6.789, 0.664, 19.892], [9.575, 5.961, 23.102], [0.374, 0.713, 23.474], [8.102, 0.626, 18.313], [1.739, 4.212, 22.001], [2.852, 9.463, 21.715], [0.306, 9.606, 19.393], [5.575, 5.962, 21.517], [4.147, 6.051, 14.597], [8.922, 6.34, 18.605], [1.548, 4.232, 19.803], [8.433, 0.714, 23.529], [4.326, 9.462, 23.104], [6.989, 0.712, 22.004], [3.906, 3.822, 16.474], [6.352, 8.124, 12.833], [5.211, 5.403, 16.057], [1.459, 9.287, 17.83], [2.85, 2.463, 21.716], [2.853, 5.961, 21.715], [5.549, 2.414, 19.415], [5.622, 0.714, 23.476], [1.739, 0.711, 22.0], [2.669, 7.777, 18.186], [2.72, 7.521, 12.417], [8.101, 9.462, 21.721], [1.741, 7.712, 22.001], [4.233, 8.833, 17.489], [8.432, 7.709, 23.529], [0.373, 7.713, 23.473], [6.988, 4.212, 22.001], [9.585, 3.955, 19.296], [8.292, 3.969, 14.428], [0.299, 2.295, 19.316], [6.908, 7.206, 15.87], [9.717, 1.726, 17.53], [7.93, 4.318, 18.046], [10.47, 2.678, 16.24], [6.846, 4.251, 15.742], [7.274, 3.797, 12.787], [5.502, 1.091, 12.009], [0.075, 2.048, 13.624], [5.172, 8.855, 14.103], [5.127, 9.543, 19.36], [2.654, 6.354, 13.745], [6.862, 9.714, 17.352], [9.833, 4.395, 16.301], [0.144, 6.023, 16.066], [4.367, 0.966, 18.939], [3.011, 1.96, 15.955], [9.498, 0.788, 19.782], [9.046, 9.163, 18.48], [1.511, 2.804, 17.492], [5.251, 9.692, 15.918]]}, "structure_after_r2SCAN": {"cell_angstrom": [10.5, 10.5, 29.0], "elements": "Si O Si O O Si Si O Si O O O O Si O Si O O O O Si O Si O O Si Si Si O O O O Si O O Si O O O Si O O O Si O Si O O O O O O O Si Si O O O O O O O Si Si Si O Si O O Si O O O Hf O O O Hf Hf O Hf O O O O O O O O O O Hf O O O Hf O O O Hf O O O O O Hf O O O Hf O Hf O Hf Hf O Hf O O O O O Hf Hf O Hf Hf O O O Hf O Hf Hf O O Hf O O O Hf O Hf Hf O O In Al O O O Al O In Al O O Al O In O O O In", "tags": "00001100011011111111101000011110101011010100110101001100111000000000110012211121221212212221111111212211222122122122121112221111221221122122211111111111111111111111", "positions_angstrom": [[4.75, 7.036, 8.817], [2.42, 5.132, 6.072], [0.911, 1.338, 6.336], [9.968, 1.146, 5.567], [8.212, 0.542, 12.126], [7.357, 5.688, 9.515], [4.015, 5.354, 6.449], [6.361, 6.863, 9.027], [9.177, 10.267, 6.0], [10.01, 7.46, 9.543], [6.529, 9.303, 11.152], [8.077, 5.046, 8.17], [9.32, 7.242, 16.057], [4.084, 0.861, 11.192], [6.506, 4.561, 10.33], [9.547, 7.282, 11.066], [3.233, 4.416, 10.258], [7.997, 8.2, 13.686], [4.475, 0.945, 9.603], [1.797, 8.742, 10.024], [1.875, 4.8, 9.472], [4.184, 5.686, 8.058], [3.013, 8.396, 11.086], [8.884, 2.545, 8.282], [4.571, 6.675, 5.661], [6.017, 2.934, 6.424], [1.333, 4.062, 6.665], [6.82, 0.378, 11.33], [-0.021, 6.284, 11.996], [4.589, 0.864, 15.344], [3.477, 9.899, 11.51], [9.097, 10.41, 7.64], [3.313, 3.714, 11.696], [2.568, 8.235, 5.68], [1.233, 2.116, 14.856], [8.727, 3.839, 7.309], [9.581, 8.82, 11.598], [7.051, 1.11, 9.89], [7.56, 3.459, 6.22], [8.221, 7.1, 14.829], [10.188, 4.301, 6.672], [10.245, 3.627, 12.87], [1.618, 2.688, 5.83], [0.97, 7.788, 9.033], [1.771, 6.357, 9.115], [9.635, -0.035, 11.536], [4.386, 8.223, 7.757], [0.25, 0.602, 12.492], [6.209, 0.022, 7.676], [9.822, 0.575, 10.03], [0.701, 8.116, 7.498], [10.209, 9.089, 5.48], [0.655, 4.325, 10.459], [0.518, 4.749, 12.016], [6.171, 10.5, 6.046], [0.667, 1.459, 7.936], [8.197, 6.426, 10.746], [3.066, 2.099, 11.636], [4.156, 7.531, 10.254], [5.818, 1.536, 5.585], [7.659, 10.104, 5.47], [1.819, 3.884, 8.187], [4.148, 8.184, 6.134], [5.887, 1.155, 8.786], [1.2, 8.951, 6.194], [4.926, 4.071, 6.032], [9.696, 1.158, 8.526], [5.078, 9.391, 5.545], [6.117, 6.088, 12.487], [6.195, 4.584, 11.939], [1.77, 10.483, 6.206], [5.759, 2.565, 7.995], [4.13, 3.948, 19.142], [4.207, 2.314, 22.934], [0.206, 9.318, 21.346], [6.596, 4.185, 19.745], [6.313, 5.728, 17.67], [7.621, 7.613, 17.666], [6.873, 7.564, 21.831], [3.783, 5.94, 17.497], [4.209, 5.813, 22.933], [3.064, 0.565, 23.356], [1.132, 5.85, 17.528], [5.506, 7.563, 23.304], [8.712, 5.74, 14.137], [0.209, 5.816, 21.346], [5.457, 9.317, 21.348], [6.932, 2.247, 17.846], [0.254, 4.064, 23.301], [7.983, 2.314, 21.542], [7.985, 5.815, 21.541], [2.628, 4.255, 17.874], [6.507, 7.608, 19.473], [1.273, 6.185, 14.743], [2.154, 4.644, 12.578], [5.149, 5.87, 19.297], [9.262, 2.095, 14.713], [1.42, 0.585, 19.706], [8.313, 4.064, 23.354], [-0.011, 5.623, 19.299], [5.454, 2.316, 21.347], [3.065, 7.565, 23.355], [4.742, 3.95, 12.322], [1.071, 7.508, 19.653], [0.204, 2.313, 21.343], [9.458, 2.313, 22.93], [3.062, 4.065, 23.358], [3.807, 7.498, 19.596], [5.504, 4.063, 23.303], [9.461, 9.313, 22.934], [6.674, 0.511, 19.723], [9.458, 5.813, 22.931], [0.257, 0.565, 23.303], [8.014, 0.486, 18.155], [1.622, 4.065, 21.83], [2.735, 9.315, 21.544], [0.216, 9.46, 19.221], [5.457, 5.814, 21.346], [4.079, 5.992, 14.509], [8.827, 6.2, 18.467], [1.449, 4.096, 19.638], [8.315, 0.566, 23.358], [4.209, 9.315, 22.932], [6.872, 0.564, 21.832], [3.833, 3.672, 16.32], [6.322, 8.028, 12.646], [5.128, 5.25, 15.921], [1.357, 9.141, 17.651], [2.732, 2.315, 21.545], [2.736, 5.813, 21.544], [5.438, 2.269, 19.244], [5.505, 0.566, 23.305], [1.621, 0.564, 21.829], [2.573, 7.639, 18.001], [2.648, 7.49, 12.357], [7.984, 9.315, 21.55], [1.624, 7.564, 21.83], [4.147, 8.67, 17.298], [8.315, 7.562, 23.357], [0.256, 7.566, 23.302], [6.871, 4.064, 21.83], [9.494, 3.816, 19.101], [8.272, 3.831, 14.335], [0.201, 2.147, 19.154], [6.827, 7.098, 15.72], [9.643, 1.581, 17.37], [7.819, 4.177, 17.887], [10.438, 2.533, 16.102], [6.825, 4.132, 15.651], [7.263, 3.656, 12.689], [5.493, 1.053, 12.0], [0.081, 1.957, 13.518], [5.114, 8.738, 13.894], [5.032, 9.41, 19.17], [2.599, 6.307, 13.655], [6.76, 9.56, 17.222], [9.814, 4.256, 16.117], [0.066, 5.9, 15.915], [4.259, 0.838, 18.718], [2.982, 1.772, 15.872], [9.388, 0.648, 19.624], [8.959, 9.025, 18.32], [1.445, 2.644, 17.358], [5.212, 9.507, 15.737]]}, "run_times": ["melt and quench of 2 cells with the learned potential PET-MAD, 64 runs (164 atoms): 1,983 to 5,738 s each on 4 vCPUs (AMD EPYC, Intel Xeon).", "r²SCAN relaxation, 128 runs (164 atoms): 97 to 1,461 s each on 16 vCPUs (AMD EPYC, Intel Xeon).", "HSE06 single point, 4 runs (164 atoms): 412 to 609 s each on 16 vCPUs (AMD EPYC)."]}